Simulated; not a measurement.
{"formula": "Y2BiO5", "space_group": "P2_1/c", "property": "plasma frequency and Fermi velocity", "method": {"name": "r²SCAN", "program": "The DFT code and BoltzTraP2 26.3.1", "known_error": "In our tests on 28 metals, its plasma frequencies missed the measured ones by 13% in the median and were mostly too high, most of all in the magnets Fe and FeSn, at 1.7 and 2.6 times the measured."}, "notes": ["The sums over the Fermi surface are at 300 K, without spin–orbit coupling. The plasma frequency is Drude's, unscreened. All electrons are taken to have one mean free path λ, which isn't calculated. Correlations that make electrons heavier are left out."], "caution": "Some of these results are doubtful; see the notes after them.", "structure": {"cell": {"a": 9.365, "b": 7.313, "c": 6.683, "beta": 106.54}, "sites": [["Y", "4e", 0.0065, 0.1253, 0.2402], ["Y", "4e", 0.3408, 0.1295, 0.0418], ["Bi", "4e", 0.3313, 0.6189, 0.0568], ["O", "4e", 0.099, 0.127, 0.9463], ["O", "4e", 0.0993, 0.6202, 0.9709], ["O", "4e", 0.283, 0.6403, 0.3597], ["O", "4e", 0.2834, 0.1109, 0.3468], ["O", "4e", 0.4794, 0.1203, 0.7681]], "relaxed_in": "r²SCAN", "starting_structure": "a calculated one from the Alexandria database"}, "values": {"plasma_frequency_eV": 0.76, "rms_fermi_velocity_1e5_m_per_s": 2.45, "resistivity_times_mean_free_path_1e-16_ohm_m2": 227, "lowest_plasma_frequency_eV": 0.2, "highest_plasma_frequency_eV": 1.28, "resistivity_times_mean_free_path_along_best_axis_1e-16_ohm_m2": 84.1, "resistivity_times_mean_free_path_along_worst_axis_1e-16_ohm_m2": null}, "ground_state": {"method": "r²SCAN", "program": "dft", "energy_above_hull_meV_per_atom": 101, "magnetic_order": "none"}, "notes_on_the_results": {"notes": ["The plasma frequency is 1.28 eV along b, 0.26 along c and 0.20 normal to the bc plane, with a root mean square of 0.76. On their own k-mesh, these sums have 0.051 states per eV and atom at the Fermi level.", "The resistivity times λ is 84.1 × 10⁻¹⁶ Ω m² along b, 1100 along c and 2200 normal to the bc plane, with a harmonic mean of 227. A product of over 999 isn't given as a value, since it is only rough, and the k-mesh's noise can make it far too low.", "A plasma frequency under 0.2 eV may be mostly the k-mesh's noise.", "A check of the slopes at some points suggests that the interpolation makes the plasma frequency about 3% too low.", "Its free electrons move almost only along one direction. Such a metal often opens a gap by a Peierls distortion, which needs a larger cell or less symmetry than the relaxation allows.", "In this method it has few carriers, whose number rests on a slight overlap of the bands, so these figures are only rough.", "The remaining notes are on the crystal's structure and ground state.", "The ground state's bands, in r²SCAN, touch or overlap only slightly, and that functional can close a real gap."]}, "run_times": {"this_property": ["r²SCAN single point with band energies, 47 runs (32 atoms, 60 k-points): from 29 s (bands at 63 k-points) to 3.6 min (bands at 737 k-points) on 16 vCPUs, summing to 80 min.", "BoltzTraP2, band interpolation and Boltzmann transport, 5 runs (32 atoms, 4 bands): from 2 s (63 irreducible k-points) to 30 s (2,680 irreducible k-points) on 4 vCPUs (Intel Xeon), summing to 42 s.", "BoltzTraP2, band interpolation and Boltzmann transport, 2 runs (32 atoms, 4 bands): 2.2 min (7,584 irreducible k-points) and 13 min (15,478 irreducible k-points) on 32 vCPUs (Intel Xeon).", "Together these used 29 vCPU-hours."]}}